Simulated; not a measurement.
{"formula": "LiAlO2", "space_group": "P4_12_12", "property": "relaxed structure and ground state", "method": {"name": "vdW-DF3-opt2", "program": "VASP 6.6.1", "in_general": "The crystal is relaxed with density functional theory in VASP, a plane-wave PAW code, using vdW-DF3-opt2, a nonlocal van der Waals functional, with spin. DFT starts from a learned potential's guess (PET-MAD or PET-OMat) where that lies near the starting structure, and from the starting structure too where the guess goes far. A few collinear magnetic orders are tried wherever a moment survives, and the relaxation keeps the starting symmetry unless such an order lowers it. All this is at 0 K, for perfectly ordered crystals, without zero-point energy, spin–orbit coupling or a Hubbard U. VASP gives the energies, forces and stresses, and our own optimiser moves the atoms and the cell, with the stress corrected for the finite cutoff."}, "structure": {"cell": {"a": 5.181, "c": 6.265}, "sites": [["Li", "4a", 0.1864, 0.1864, 0], ["Al", "4a", 0.8246, 0.8246, 0], ["O", "8b", 0.1657, 0.793, 0.9797]], "relaxed_in": "vdW-DF3-opt2", "starting_structure": "a measured one from the Crystallography Open Database", "before_relaxation": {"space_group": "P4_12_12", "cell": {"a": 5.159, "c": 6.27}, "sites": [["Li", "4a", 0.1864, 0.1864, 0], ["Al", "4a", 0.8261, 0.8261, 0], ["O", "8b", 0.1631, 0.7903, 0.9774]]}}, "values": {"volume_Å3_per_atom": 10.51, "density_g_per_cm3": 2.6, "formation_energy_eV_per_atom": -2.912, "band_gap_eV": 4.72, "least_direct_gap_eV": 4.72, "magnetic_order": "none"}, "measured": ["Measured at 345 K: a = 5.159 Å and c = 6.270 Å (Wiedemann et al., Chemistry of Materials, 2016; COD 4002659). The relaxed volume is 0.8% larger. In the measured cell, the relaxed fractional coordinates put every atom within 0.03 Å of its measured place."], "notes_on_the_results": {"notes": ["Relaxed LiAlO₂: space group P4_12_12, 16 atoms in the primitive cell, 10.51 Å³ per atom, 2.60 g/cm³", "Neighbours: Li has 4 O (2 at 1.94 and 2 at 2.05 Å) [LiO₄, with angles of 84, 111 and 123°]. Al has 4 O (2 at 1.77 and 2 at 1.78 Å) [AlO₄ tetrahedron, angles 101 to 112°]. O has 2 Al at 1.77 and 1.78 Å and 2 Li at 1.94 and 2.05 Å. The shortest Li–Al distance is 2.65 Å, Li–Li 3.10 Å and Al–Al 3.12 Å.", "Formation energy: −2.912 eV per atom, from bcc Li (space group Im-3m), fcc Al (space group Fm-3m) and O₂ molecules.", "Magnetism: no moments survive from a start with parallel spins.", "Band gap (vdW-DF3-opt2): 4.72 eV, direct, at Γ."]}, "run_times": {"this_calculation": ["VASP, vdW-DF3-opt2 single point, 2 runs (16 atoms): 23 s (36 k-points, spin-polarised, light settings) and 33 s (108 k-points) on 32 vCPUs.", "The learned potential PET-OMat, finite-difference Hessian to precondition DFT's relaxation (16 atoms): 9 s on 4 vCPUs (Intel Xeon).", "VASP, vdW-DF3-opt2 relaxation (16 atoms, 36 k-points, 3 steps): 40 s on 32 vCPUs (AMD EPYC).", "VASP, vdW-DF3-opt2 single point with band energies (16 atoms, 64 k-points, bands at 61 k-points): 68 s on 32 vCPUs (Intel Xeon).", "Together these used 88 vCPU-minutes."]}}